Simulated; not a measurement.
{"formula": "Ta2Ni9Ga", "space_group": "P4/mmm", "property": "Bader charges", "method": {"name": "r²SCAN, with Bader's analysis of the density", "program": "our DFT code", "known_error": "In our tests on over 100 crystals, our DFT code's and VASP's mean charges of an element differed by 0.01 e in the median, and by about 0.3 e at most, in perchlorates, where our DFT code's match a calculation with all the electrons."}, "notes": ["Sites are numbered by element in the order of the structure's list, and are given only where an element's atoms differ by 0.05 e or more.", "A Bader charge is not an oxidation state: in a salt it's usually smaller, and in an alloy it also counts how the atoms share the space.", "Our own script averages the atoms' charges, and gives any maximum of the density on a bond between two like atoms of a non-metal or metalloid to those atoms.", "Electrons between the atoms, as in an electride, count as an atom's unless the density has a maximum there.", "The values leave out spin–orbit coupling."], "structure": {"cell": {"a": 3.617, "c": 10.737}, "sites": [["Ta", "2g", 0, 0, 0.3263], ["Ni", "1c", 0.5, 0.5, 0], ["Ni", "2e", 0, 0.5, 0.5], ["Ni", "2h", 0.5, 0.5, 0.3327], ["Ni", "4i", 0, 0.5, 0.1636], ["Ga", "1a", 0, 0, 0]], "relaxed_in": "r²SCAN", "starting_structure": "a calculated one from the Alexandria database"}, "values": {"mean_charges_e": {"Ta": 1.36, "Ni": -0.35, "Ga": 0.38}, "charges_of_unlike_sites_e": {"Ni1": -0.16, "Ni2": -0.43, "Ni3": -0.43, "Ni4": -0.31}, "mean_basin_volumes_Å3": {"Ta": 12.3, "Ni": 11.6, "Ga": 11.5}}, "ground_state": {"method": "r²SCAN", "program": "our DFT code", "energy_above_hull_meV_per_atom": 40, "magnetic_order": "none"}, "run_times": {"this_property": ["Our DFT code, r²SCAN single point with Bader charges (12 atoms, 588 k-points): 40 s on 4 vCPUs (AMD EPYC)."]}}